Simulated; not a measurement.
{"formula": "C12H19Cl3N2O", "space_group": "P1", "property": "orbital make-up of the electronic states", "method": {"name": "r²SCAN+rVV10, with Löwdin's projections of the states", "program": "our DFT code", "known_error": "In our tests on 61 crystals, our DFT code and VASP agreed within 0.05 eV on a centre and 1 point on a share nine times in ten, but another choice of orbitals often changes a share by 10 to 60% of itself, and typically moves a centre by 0.1 eV, or by 0.3 for an early metal's d and 0.7 for a metal's p."}, "notes": ["Our DFT code projects the states on free atoms' orbitals, made orthogonal by Löwdin's method, and our own script averages over energy, so counts and shares are approximate.", "A shell's centre is the mean energy of the middle 80% of its filled states, over all its element's atoms, and its marks are the means around their 10% and 90% points. Its count includes its share of the bonds, so a formally empty shell has one too.", "What a shell has below the lowest energy that is counted, as in the 2s bands of N, O and F, is left out, so its count can be short.", "Energies are from the valence-band top, and states are counted down to −12 eV. A shell may have gaps between its marks, so its centre is a mean and needn't be a level. Weight in a distant band can pull a mark far out, and the centre too.", "The shares of the highest filled and the lowest empty state are means over any states that are degenerate with them. Those within 0.3 eV can differ, since a flatter band nearby can outweigh that state.", "The rest of the states lies in shells that aren't named, such as most elements' outer s, or in no orbital, as between the atoms.", "The remaining notes are on the crystal's structure and ground state.", "In a crystal of molecules, the gap in r²SCAN+rVV10 was typically 35 to 45% narrower than by G₀W₀ in our tests."], "structure": {"cell": {"a": 6.847, "b": 9.072, "c": 11.712, "alpha": 76.67, "beta": 88.15, "gamma": 86.66}, "sites": [["C", "1a", 0, 0, 0], ["C", "1a", 0.0058, 0.474, 0.9117], ["C", "1a", 0.0077, 0.3306, 0.6008], ["C", "1a", 0.0085, 0.1444, 0.3094], ["C", "1a", 0.0791, 0.0571, 0.6589], ["C", "1a", 0.1025, 0.4484, 0.2975], ["C", "1a", 0.1285, 0.2042, 0.652], ["C", "1a", 0.1424, 0.6126, 0.2937], ["C", "1a", 0.1734, 0.6969, 0.166], ["C", "1a", 0.1842, 0.1804, 0.3526], ["C", "1a", 0.2115, 0.9645, 0.0374], ["C", "1a", 0.2314, 0.3285, 0.3478], ["C", "1a", 0.3075, 0.1068, 0.051], ["C", "1a", 0.3311, 0.8911, 0.9519], ["C", "1a", 0.6746, 0.5835, 0.9589], ["C", "1a", 0.6987, 0.371, 0.8563], ["C", "1a", 0.7769, 0.1525, 0.5636], ["C", "1a", 0.7952, 0.5116, 0.8729], ["C", "1a", 0.8292, 0.2993, 0.5582], ["C", "1a", 0.8449, 0.7792, 0.7464], ["C", "1a", 0.851, 0.8691, 0.6189], ["C", "1a", 0.8852, 0.2689, 0.2572], ["C", "1a", 0.9018, 0.03, 0.6142], ["C", "1a", 0.9284, 0.4174, 0.2516], ["H", "1a", 0.005, 0.3944, 0.9972], ["H", "1a", -0.002, 0.5573, 0.5312], ["H", "1a", 0.0093, 0.6642, 0.3267], ["H", "1a", 0.0408, 0.6944, 0.1177], ["H", "1a", 0.0795, 0.5742, 0.9205], ["H", "1a", 0.0917, 0.4222, 0.8496], ["H", "1a", 0.113, 0.7806, 0.5857], ["H", "1a", 0.1234, 0.9041, 0.2152], ["H", "1a", 0.1827, 0.964, 0.6948], ["H", "1a", 0.1957, 0.4936, 0.6123], ["H", "1a", 0.2312, 0.1579, 0.1169], ["H", "1a", 0.2972, 0.644, 0.1266], ["H", "1a", 0.2615, 0.7943, 0.933], ["H", "1a", 0.3051, 0.19, 0.9673], ["H", "1a", 0.3473, 0.9741, 0.8691], ["H", "1a", 0.3603, 0.8549, 0.1884], ["H", "1a", 0.3664, 0.3504, 0.3851], ["H", "1a", 0.4177, 0.6529, 0.3209], ["H", "1a", 0.4596, 0.0789, 0.0766], ["H", "1a", 0.4764, 0.8541, 0.9866], ["H", "1a", 0.5305, 0.6228, 0.9232], ["H", "1a", 0.5477, 0.4003, 0.8291], ["H", "1a", 0.6553, 0.4985, 0.0403], ["H", "1a", 0.6384, 0.1344, 0.528], ["H", "1a", 0.6501, 0.628, 0.7212], ["H", "1a", 0.7066, 0.8695, 0.5813], ["H", "1a", 0.6983, 0.2866, 0.9394], ["H", "1a", 0.745, 0.678, 0.9807], ["H", "1a", 0.7333, 0.8316, 0.795], ["H", "1a", 0.7769, 0.3208, 0.7905], ["H", "1a", 0.8223, 0.509, 0.2165], ["H", "1a", 0.827, 0.9809, 0.2917], ["H", "1a", 0.8868, 0.574, 0.697], ["H", "1a", 0.9155, 0.055, 0.0607], ["H", "1a", 0.926, 0.8983, 0.9951], ["H", "1a", 0.9875, 0.7763, 0.786], ["H", "1a", 0.9985, 0.0762, 0.9129], ["H", "1a", 1.0004, 0.9223, 0.3924], ["O", "1a", 0.2967, 0.6277, 0.3663], ["O", "1a", 0.983, 0.7964, 0.5496], ["N", "1a", 0.0538, 0.4766, 0.5985], ["N", "1a", 0.2173, 0.8576, 0.1585], ["N", "1a", 0.7929, 0.6209, 0.7525], ["N", "1a", 0.9658, -0.0046, 0.3142], ["Cl", "1a", 0.3447, 0.0297, 0.4142], ["Cl", "1a", 0.3513, 0.237, 0.706], ["Cl", "1a", 0.3573, 0.6971, 0.6955], ["Cl", "1a", 0.6527, 0.7807, 0.2169], ["Cl", "1a", 0.6644, 0.233, 0.2022], ["Cl", "1a", 0.6718, 0.4523, 0.4984]], "relaxed_in": "r²SCAN+rVV10", "starting_structure": "a measured one from the Crystallography Open Database"}, "values": {"filled_shells": {"C 2p": {"electrons_per_atom": 2.8, "centre_eV": -5.25, "lower_mark_eV": -9.0, "upper_mark_eV": -2.0}, "H 1s": {"electrons_per_atom": 0.6, "centre_eV": -5.68, "lower_mark_eV": -9.5, "upper_mark_eV": -3.5}, "O 2p": {"electrons_per_atom": 4.8, "centre_eV": -4.1, "lower_mark_eV": -8.9, "upper_mark_eV": -1.3}, "N 2p": {"electrons_per_atom": 3.8, "centre_eV": -6.6, "lower_mark_eV": -9.8, "upper_mark_eV": -1.7}, "Cl 3p": {"electrons_per_atom": 5.3, "centre_eV": -2.52, "lower_mark_eV": -6.1, "upper_mark_eV": -0.9}}, "shares_within_0.3_eV_of_the_valence_band_top_percent": {"C 2p": 55, "N 2p": 25, "Cl 3p": 12, "O 2p": 2, "H 1s": 2, "the rest": 3}, "shares_within_0.3_eV_of_the_conduction_band_bottom_percent": {"C 2p": 85, "Cl 3p": 4, "H 1s": 1, "the rest": 9}, "shares_of_the_highest_filled_state_percent": {"C 2p": 52, "N 2p": 26, "Cl 3p": 14, "H 1s": 2, "O 2p": 2, "the rest": 3}, "shares_of_the_lowest_empty_state_percent": {"C 2p": 85, "Cl 3p": 4, "H 1s": 1, "the rest": 10}}, "ground_state": {"method": "r²SCAN+rVV10", "program": "our DFT code", "energy_above_hull_meV_per_atom": 175, "magnetic_order": "none"}, "run_times": {"this_property": ["Our DFT code, r²SCAN+rVV10 single point with density of states (74 atoms, 36 k-points, 280-point k-mesh for the density of states): 6.9 min on 16 vCPUs (Intel Xeon)."]}}